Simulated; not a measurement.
{"formula": "Ba2MnP2", "space_group": "Ibam", "property": "band gap and magnetic moments under pressure", "method": {"name": "r²SCAN+rVV10, from cells of slightly less and more volume with the shape and atoms relaxed, at 0 K", "program": "dft", "known_error": "In our tests of r²SCAN on nine mostly stiff crystals without moments, the gap's dE/d ln V was on average 1.0 eV from the measured one and its dE/dP 7 meV per GPa, though a soft crystal's error per GPa can be many times that, and those tests say nothing of a magnet's slopes."}, "notes": ["The remaining notes are on the crystal's structure and ground state.", "Without a U, the gap in r²SCAN+rVV10 of a compound with moments on an open d shell can be several times too narrow.", "r²SCAN+rVV10 can choose the wrong magnetic order, or give one to a crystal that really has none."], "structure": {"cell": {"a": 6.87, "b": 13.13, "c": 6.275}, "sites": [["Ba", "8j", 0.1806, 0.357, 0], ["Mn", "4a", 0, 0, 0.25], ["P", "8j", 0.1981, 0.1041, 0]], "relaxed_in": "r²SCAN+rVV10", "starting_structure": "a calculated one from the Alexandria database"}, "values": {"gap_slope_with_pressure_meV_per_GPa": -47.4, "gap_slope_with_log_volume_eV": 2.16, "least_direct_gap_slope_with_log_volume_eV": 2.2, "log_moment_slope_with_log_volume": 0.28, "hydrostatic_bulk_modulus_GPa": 45.5}, "ground_state": {"method": "r²SCAN+rVV10", "program": "dft", "energy_above_hull_meV_per_atom": 2, "band_gap_eV": 0.86, "magnetic_order": "antiferromagnetic"}, "notes_on_the_results": {"notes": ["With 2% less and more volume (steps of 0.02 in ln V), and the shape and atoms relaxed, in the same magnetic order, the pressure changes by +0.95 and −0.87 GPa, which is a bulk modulus of 45.5 GPa. Each 1% of volume changes a by 0.34%, b by 0.33% and c by 0.33%.", "The r²SCAN+rVV10 gap changes by −43 meV when squeezed and by +43 meV when stretched, so dE/d ln V is 2.16 eV and dE/dP is −47.4 meV per GPa.", "The least direct gap changes by −44 meV when squeezed and by +44 meV when stretched, so its dE/d ln V is 2.20 eV and its dE/dP is −48.3 meV per GPa.", "The integral of the spin density's size, which is 0.92 μB per atom, changes by −0.57% when squeezed and by +0.54% when stretched, so d ln m/d ln V is 0.28."]}, "run_times": {"this_property": ["r²SCAN+rVV10 relaxation in a fixed cell, 7 runs (20 atoms, 100 k-points, spin-polarised): from 27 s (3 steps) to 60 s (4 steps) on 16 vCPUs, summing to 4.8 min.", "r²SCAN+rVV10 single point with band energies, 3 runs (20 atoms, 100 k-points, bands at 33 k-points, spin-polarised): 36 to 43 s each on 16 vCPUs, summing to 1.9 min.", "Together these used 1.8 vCPU-hours."]}}